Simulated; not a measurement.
{"formula": "CrGeWO6", "space_group": "P4_2nm", "property": "relaxed structure and formation energy", "method": {"name": "r²SCAN+U (U = 1 eV on Cr and 3 eV on W)", "program": "dft", "known_error": "On oxides and halides with a U in our tests, it missed measured formation enthalpies by 0.03 eV per atom and volumes by 1% on average. Its competing phases and elements may have used one too. Put on one zero, their energies agreed within 0.13 meV per atom in nine of ten, but about one magnetic run in fifty ended in another state."}, "notes": ["A learned potential took the relaxation's first steps, and DFT finished it. No distortion of lower symmetry was looked for, except any that an order of spins or orbitals brings, so the crystal may be unstable against one.", "The values with spin–orbit coupling rest on a further run, with no atom moved and the spins started along c. All the others leave it out.", "The hull is built from a list of measured and predicted phases of these elements, in the same method. Most of those were relaxed by a learned potential and then loosely by DFT, which in a few left the potential's cell as it was.", "The energies of the metals with a U, and of O₂, F₂ and Cl₂, each have a shift that is fitted to measured formation enthalpies.", "A label such as O1 counts that element's sites, in the structure's order.", "Our list of phases has no other structure of this formula, so none was compared.", "The formation energy isn't corrected for spin–orbit coupling.", "The gap in r²SCAN+U may be too narrow, but a U on Mo or W can also open a gap in a crystal that is really a metal.", "The magnetic orders were compared without spin–orbit coupling, which is strong on W, and can change which is lowest.", "r²SCAN+U can choose the wrong magnetic order, or give one to a crystal that really has none."], "caution": "Some of these results are doubtful; see the notes after them.", "values": {"formation_energy_eV_per_atom": -2.151, "energy_above_hull_meV_per_atom": 0, "band_gap_eV": 2.18, "gap_is_direct": false, "least_direct_gap_eV": 2.36, "density_g_per_cm3": 7.33, "volume_Å3_per_atom": 10.18, "magnetic_order": "antiferromagnetic", "kind_of_order_is_decided_in_this_method": true, "net_moment_μB_per_formula_unit": 0.0, "band_gap_with_spin_orbit_eV": 2.12, "dimensions_of_bonding": 3, "is_polar": true, "nearest_neighbours_Å": {"Ge–O": 1.89, "W–O": 1.94, "Cr–O": 1.97}, "neighbours": {"Cr": "6 O (4 at 1.97 and 2 at 2.01 Å) [CrO₆ octahedron, angles 77 to 100°]", "Ge": "6 O (2 at 1.89, 2 at 1.90 and 2 at 1.91 Å) [GeO₆ octahedron, angles 80 to 99°]", "W": "6 O (2 at 1.94, 2 at 1.97 and 2 at 1.99 Å) [WO₆ octahedron, angles 77 to 101°]", "O1": "1 Ge at 1.90 Å, 1 W at 1.97 Å and 1 Cr at 1.97 Å", "O2": "1 Ge at 1.91 Å, 1 W at 1.94 Å and 1 Cr at 2.01 Å", "O3": "1 Ge at 1.89 Å, 1 Cr at 1.97 Å and 1 W at 1.99 Å"}, "shortest_distances_of_other_pairs_Å": {"Cr–W": 2.99, "Ge–W": 3.0, "Cr–Ge": 3.02}, "lowest_mixture_of_other_formulas": [{"formula": "CrWO4", "space_group": "Cmmm", "share_of_atoms": 0.667, "formation_energy_eV_per_atom": -2.262, "structure_is_from": "the Materials Project"}, {"formula": "GeO2", "space_group": "P4_2/mnm", "share_of_atoms": 0.333, "formation_energy_eV_per_atom": -1.917, "structure_is_from": "the Materials Project"}], "energy_above_that_mixture_meV_per_atom": -4}, "structure": {"cell": {"a": 4.509, "c": 9.015}, "sites": [["Cr", "2a", 0, 0, 0], ["Ge", "2a", 0, 0, 0.3355], ["W", "2a", 0, 0, 0.6686], ["O", "4c", 0.1912, 0.1912, 0.4971], ["O", "4c", 0.1955, 0.1955, 0.1752], ["O", "4c", 0.204, 0.204, 0.8361]], "relaxed_in": "r²SCAN+U (U = 1 eV on Cr and 3 eV on W)", "before_relaxation": {"source": "a calculated one from the Alexandria database", "space_group": "P4_2nm", "cell": {"a": 4.577, "c": 9.219}, "sites": [["Cr", "2a", 0, 0, 0], ["Ge", "2a", 0, 0, 0.3342], ["W", "2a", 0, 0, 0.6664], ["O", "4c", 0.1908, 0.1908, 0.4948], ["O", "4c", 0.1937, 0.1937, 0.1738], ["O", "4c", 0.2017, 0.2017, 0.8338]]}}, "notes_on_the_results": {"notes": ["Through its 6 O, Cr shares edges with 1 Ge and 1 W, and corners with 4 Ge and 4 W. Through its 6 O, Ge shares edges with 1 Cr and 1 W, and corners with 4 Cr and 4 W. Through its 6 O, W shares edges with 1 Cr and 1 Ge, and corners with 4 Cr and 4 Ge.", "The formation energy is relative to Cr's fitted energy, diamond Ge, W's fitted energy and O₂'s fitted energy.", "Occupations of the d shells' natural orbitals, out of 1 for each spin, with U = 1 eV on Cr and 3 eV on W: Cr, majority 0.98 × 2, 0.97, 0.30 × 2 and minority 0.24, 0.23, 0.09 × 2, 0.07; W, majority 0.95, 0.38, 0.36, 0.32, 0.31 and minority 0.36, 0.35, 0.26, 0.25, 0.14.", "The electrons with a U may settle in several states, and this is the lowest that a search found in this cell.", "The band gap is indirect, from a point near k = (0.26, 0.21, 0.5) to M. The least direct gap lies at M. Here k is in the reciprocal axes of the conventional cell."]}, "run_times": {"relaxation_and_ground_state": ["The learned potential PET-OMat, first guess at the structure, which DFT may not use (18 atoms): 11 s on 4 vCPUs (AMD EPYC).", "r²SCAN+U single point, 15 runs: from 8 s (18 atoms, 75 k-points, light settings) to 40 s (18 atoms, 196 k-points, spin-polarised) on 4 vCPUs (AMD EPYC), summing to 4.8 min.", "r²SCAN+U single point, 7 runs (spin-polarised): from 14 s to 26 s (both of those: 36 atoms, 32 k-points, light settings) on 16 vCPUs (AMD EPYC), summing to 2.0 min.", "r²SCAN+U search for the lowest filling of the orbitals, 2 runs (18 atoms, spin-polarised, light settings): 13 s (18 k-points) and 87 s (16 k-points) on 4 vCPUs (AMD EPYC).", "r²SCAN+U relaxation, 3 runs (spin-polarised, 7 steps): from 16 s to 47 s (both of those: 18 atoms, 75 k-points) on 16 vCPUs, summing to 91 s.", "r²SCAN+U single point with band energies, 2 runs (18 atoms, 192 k-points, spin-polarised): 30 s (bands at 88 k-points) and 50 s (bands at 52 k-points) on 16 vCPUs (AMD EPYC).", "r²SCAN+U single point with band energies (18 atoms, 36 k-points, bands at 16 k-points, spin-polarised): 31 s on 4 vCPUs (AMD EPYC).", "r²SCAN+U+SOC single point with band energies (18 atoms, 36 k-points, bands at 16 k-points): 43 s on 16 vCPUs (AMD EPYC).", "Together these used 2.0 vCPU-hours."]}}